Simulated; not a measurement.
{"formula": "NbVCrRu", "space_group": "P4mm", "property": "magnetic ground state among collinear orders", "method": {"name": "r²SCAN", "program": "dft", "known_error": "On metals of V to Ni other than oxides and halides in our tests, it told rightly whether a magnet has a net moment or is an antiferromagnet in 82 of 96, made strong magnets' net moments 14% too large on average, and gave moments to 13 of 22 that have no magnetic order. Its competing phases and elements may have used any of our builds. Put on one zero, their energies agreed within 0.13 meV per atom in nine of ten, but about one magnetic run in fifty ended in another state."}, "notes": ["The moments are spins alone, and a site's is that within a sphere whose radius is about 0.4 of its atom's shortest bond.", "The polarisation is averaged over about 0.1 eV, and is negative since it favours the spin of the negative moments.", "Moments that are too large can reverse the polarisation's sign, as they do in iron.", "r²SCAN puts the magnetic metals Cr, Fe and Co too low in energy beside many of their compounds, so one that has been made can seem unstable, most of all where that element is among its competing phases.", "In our tests r²SCAN made most magnetic metals' net moments too large, a few by over half. A weak moment can be several times too large, and even a large one may not be real."], "caution": "Some of these results are doubtful; see the notes after them.", "structure": {"cell": {"a": 3.033, "c": 6.121}, "sites": [["Nb", "1a", 0, 0, 0], ["V", "1a", 0, 0, 0.4812], ["Cr", "1b", 0.5, 0.5, 0.2548], ["Ru", "1b", 0.5, 0.5, 0.7302]], "relaxed_in": "r²SCAN", "starting_structure": "a calculated one from the Alexandria database"}, "values": {"magnetic_order": "ferrimagnetic", "kind_of_order_is_decided_in_this_method": false, "net_moment_μB_per_formula_unit": 0.05, "magnetisation_T": 0.01, "site_moments_μB": {"Nb": -0.18, "V": -0.66, "Cr": 0.86, "Ru": 0.14}, "spin_polarisation_at_fermi_level_percent": -43, "list_of_orders": [{"order": "the ground state's order (spins opposed in all of the Cr–V pairs at 2.55 Å)", "energy_meV_per_magnetic_atom": 0}, {"order": "no moments", "energy_meV_per_magnetic_atom": 2.9}]}, "ground_state": {"method": "r²SCAN", "program": "dft", "energy_above_hull_meV_per_atom": 78}, "notes_on_the_results": {"notes": ["Another order lies about as low in the rougher runs, and the net moment is small, so the kind of order isn't decided.", "By their coarse meshes of k-points, the list's energies can be several meV off.", "Spins are opposed in all of the Cr–V pairs at 2.55 Å and in none of the Cr–Cr pairs at 3.03 Å. DFT often gives a metal weak moments that the real one lacks, so this one's may not be real.", "This is the lowest state found from 16 collinear starts. The list's distances and energies, per V or Cr atom, are from rougher runs with fewer k-points, on the structure relaxed from parallel spins. Some spins of a parallel start turned over by themselves, so there is no relaxed parallel state to compare with."]}}